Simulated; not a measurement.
{"formula": "NiPt2", "space_group": "I4/mmm", "property": "Bader charges", "method": {"name": "r²SCAN, with Bader's analysis of the density", "program": "our DFT code", "known_error": "In our tests on over 100 crystals, our DFT code's and VASP's mean charges of an element differed by 0.01 e in the median, and by about 0.3 e at most, in perchlorates, where our DFT code's match a calculation with all the electrons."}, "notes": ["A Bader charge is not an oxidation state: in a salt it's usually smaller, and in an alloy it also counts how the atoms share the space.", "Our own script averages the atoms' charges, and gives any maximum of the density on a bond between two like atoms of a non-metal or metalloid to those atoms.", "Electrons between the atoms, as in an electride, count as an atom's unless the density has a maximum there.", "The values leave out spin–orbit coupling.", "The remaining notes are on the crystal's structure and ground state.", "r²SCAN can give a metal moments that are too large, or that the real one lacks, and can choose the wrong order."], "structure": {"cell": {"a": 2.738, "c": 11.101}, "sites": [["Ni", "2a", 0, 0, 0], ["Pt", "4e", 0, 0, 0.3438]], "relaxed_in": "r²SCAN", "starting_structure": "a calculated one from the Alexandria database"}, "values": {"mean_charges_e": {"Ni": 0.5, "Pt": -0.25}, "mean_basin_volumes_Å3": {"Ni": 9.6, "Pt": 16.0}}, "ground_state": {"method": "r²SCAN", "program": "our DFT code", "energy_above_hull_meV_per_atom": 0, "magnetic_order": "ferromagnetic"}, "run_times": {"this_property": ["Our DFT code, r²SCAN single point with Bader charges (3 atoms, 6,272 k-points, spin-polarised): 51 s on 4 vCPUs (AMD EPYC)."]}}